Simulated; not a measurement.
{"formula": "MgPuO4", "space_group": "P2_1/c", "property": "magnetic ground state among collinear orders", "method": {"name": "r²SCAN", "program": "dft", "known_error": "On compounds of Ce, Yb and the actinides in our tests, it told rightly whether a magnet has a net moment or is an antiferromagnet in 29 of 41, and gave moments to 30 of 43 that have no magnetic order."}, "notes": ["The moments are spins alone, and a site's is that within a sphere whose radius is about 0.4 of its atom's shortest bond.", "A label such as O1 counts that element's sites, in the structure's order.", "The values with spin–orbit coupling rest on a further run, with no atom moved and the spins started along c. All the others leave it out. A small change in an actinide's spin doesn't show that the coupling matters little.", "A partly filled 5f shell has several states in r²SCAN, and a calculation can end in one that is up to 0.1 eV per atom above the lowest, with another gap and another ranking of the magnetic orders.", "The moments on plutonium are the spins alone, without the orbital moment, which opposes the spin and is usually as large or larger. The real moments on plutonium, and their order, may be quite different, or they may vanish.", "r²SCAN puts the filled 5f levels of plutonium too high and the empty ones too low, so the real gap may be much wider than r²SCAN's, as it was by 1.5 to 2 eV in our tests of three dioxides."], "caution": "Some of these results are doubtful; see the notes after them.", "structure": {"cell": {"a": 5.676, "b": 4.95, "c": 6.029, "beta": 114.93}, "sites": [["Mg", "2a", 0, 0, 0], ["Pu", "2d", 0.5, 0, 0.5], ["O", "4e", 0.1797, 0.1905, 0.3606], ["O", "4e", 0.3352, 0.7018, 0.658]], "relaxed_in": "r²SCAN", "starting_structure": "a guess, made by putting other elements into another crystal's structure, and relaxing or resizing it with learned potentials"}, "values": {"magnetic_order": "ferromagnetic", "kind_of_order_is_decided_in_this_method": false, "net_moment_μB_per_formula_unit": 2.0, "magnetisation_T": 0.3, "site_moments_μB": {"Pu": 1.91, "O1": -0.11, "O2": -0.08}, "with_spin_orbit": {"sizes_of_spin_moments_μB": {"Pu": 1.75}, "net_spin_moment_μB_per_formula_unit": 1.88}, "without_it_on_the_same_k_points": {"sizes_of_spin_moments_μB": {"Pu": 1.91}, "net_spin_moment_μB_per_formula_unit": 2.0}, "list_of_orders": [{"order": "parallel spins", "energy_meV_per_magnetic_atom": 0}, {"order": "spins opposed in none of the Pu–Pu pairs at 3.90 Å, none at 4.95 Å and all at 5.68 Å", "energy_meV_per_magnetic_atom": 0.4}, {"order": "spins opposed in 1/4 of the Pu–Pu pairs at 3.90 Å, half at 4.95 Å and none at 5.68 Å", "energy_meV_per_magnetic_atom": 7.5}, {"order": "spins opposed in half of the Pu–Pu pairs at 3.90 Å, all at 4.95 Å and none at 5.68 Å", "energy_meV_per_magnetic_atom": 13.0}, {"order": "spins opposed in all of the Pu–Pu pairs at 3.90 Å, none at 4.95 Å and all at 5.68 Å", "energy_meV_per_magnetic_atom": 23}]}, "ground_state": {"method": "r²SCAN", "program": "dft", "energy_above_hull_meV_per_atom": 20}, "notes_on_the_results": {"notes": ["By their coarse meshes of k-points, the list's energies can be several meV off.", "Another structure of this formula, one built by analogy with a form of MgUO₄, in space group Cmmm, lies 8 meV per atom below the crystal.", "The magnetic order is undecided, since the lowest states are too close to rank with confidence. One of them has opposed spins and no net moment, and the values are for another.", "This is the lowest state found from 12 collinear starts. The list's distances and energies, per Pu, are from rougher runs with fewer k-points, on the structure relaxed from parallel spins. With the full k-points, and relaxed only where that promised a gain, the best other state lies 0.5 meV per Pu higher. The gap depends on the order: in r²SCAN and on the same k-points, another state, with opposed spins and no net moment, has a gap that is 0.05 eV wider. The list leaves out further states, from +13.7 up."]}}